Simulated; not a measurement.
{"formula": "HfTi2Zn9", "space_group": "R-3m", "property": "magnetocrystalline anisotropy and orbital moments", "method": {"name": "r²SCAN with spin–orbit coupling, in the projected form, by second variation, summed by tetrahedra", "program": "dft", "known_error": "On 20 ferromagnetic metals in our tests, given their measured structures and orders, it had the measured easy direction for 16 and the anisotropy constant within a factor of two for 10, but another order can reverse its sign. r²SCAN has no unique form for spins that can tilt. On 60 random magnets with small cells, in the DFT code but with smearing, older PAW data and coarser k-meshes, the spin–orbit part in its multicollinear form, which we trust less, differed from the projected form's by a median of 21%, and had the other sign for 6. In the projected form, second variation came within 10% of self-consistent runs for 56 of the 58 of those that had both."}, "notes": ["With so heavy an element, second variation can be a third off a self-consistent result.", "The anisotropy is for 0 K, and includes the dipolar energy. We haven't tested the orbital moments against measurements.", "The remaining notes are on the crystal's structure and ground state.", "r²SCAN can give a metal moments that are too large, or that the real one lacks, and can choose the wrong order."], "values": {"anisotropy_constant_MJ_per_m3": -0.054, "anisotropy_energy_meV_per_magnetic_atom": -0.03, "easy_plane_at_right_angles_to": "c", "direction_is_clear_of_the_k_point_error": true, "orbital_moments_μB": {"spins along c": {"Ti": -0.013}, "spins along a": {"Ti": -0.031}}}, "structure": {"cell": {"a": 5.042, "c": 24.401}, "sites": [["Hf", "3a", 0, 0, 0], ["Ti", "6c", 0, 0, 0.1453], ["Zn", "3b", 0, 0, 0.5], ["Zn", "6c", 0, 0, 0.3346], ["Zn", "18h", 0.1635, 0.8365, 0.2481]], "relaxed_in": "r²SCAN", "starting_structure": "a calculated one from the Alexandria database"}, "ground_state": {"method": "r²SCAN", "program": "dft", "energy_above_hull_meV_per_atom": 33, "magnetic_order": "antiferromagnetic"}, "notes_on_the_results": {"notes": ["In the calculated order, spins are parallel out to 5.91 Å, and opposed in all of the Ti–Ti pairs at 7.09 Å and in none at 7.77 Å. The real crystal's pattern can be another.", "Spin–orbit coupling is added to the collinear state by second variation. In r²SCAN the spin moments within atomic spheres are Ti ±1.00 μB.", "The spins lie in the plane at right angles to c. Along c they cost 0.0302 meV per magnetic atom more, so K = −0.054 MJ/m³, to within about 0.014 from the k-points and how they are summed.", "In meV per magnetic atom, the energy along a less that along c is made of −0.0319 from spin–orbit coupling in second variation with smearing, +0.0157 from removing the smearing and −0.0140 from the dipolar fields between the atoms (without a sample's shape). Half the change in each element's spin–orbit energy is Hf −0.0020, Ti −0.0106, Zn −0.0181. That splits what two elements cause together equally between them, and would add up to the first part if second order were exact.", "Orbital moments are means over a site's atoms, projected on orthogonalised (Löwdin) atomic orbitals, in second variation, and positive where parallel to the atom's spin.", "The dipolar part is summed over the spin density of the run without spin–orbit coupling. It leaves out each atom's field on itself, taking an atom to be all the points that lie nearest to it. With touching spheres as the atoms, it would be −0.0143 meV per magnetic atom, in place of −0.0140.", "In its projected form, r²SCAN sees the spin density only along the direction that is being tested, so a tilt of the spins away from that direction has no exchange field.", "The finest k-mesh has 1,024 points. The directions' energies are summed on it by tetrahedra, which have no smearing but converge more slowly with the k-mesh. The density, the spin and orbital moments and the elements' shares have a Gaussian smearing of 0.1 eV. The PAW data and the cutoff, of 396 eV, are the defaults of the DFT code."]}, "run_times": {"this_property": ["r²SCAN single point (24 atoms, 128 k-points, spin-polarised): 46 s on 8 vCPUs (Intel Xeon).", "NumPy and SciPy, dipolar sum over the spin density: 16 s on 8 vCPUs (Intel Xeon).", "r²SCAN single point with force-theorem magnetic anisotropy, continued from the converged state, 2 runs (24 atoms, 128 k-points, spin-polarised): 2.6 min and 8.3 min (1,024-point k-mesh for the non-self-consistent bands) on 8 vCPUs (Intel Xeon).", "Together these used 96 vCPU-minutes."]}}